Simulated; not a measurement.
{"reaction": "[SbF3]2 → 2 SbF3", "what": "Splitting the dimer of antimony trifluoride, in the gas", "about": "Each species is calculated as one uncharged molecule in vacuum, in its lowest form found, whatever its form in a real solid, liquid or vapour. Molecules are chosen to fill series, and some have never been made.", "series": ["Splitting the dimer of MF3, in the gas", "Splitting the dimer of SbZ3, in the gas"], "method": {"program": "The DFT code, in Gaussian basis sets, with all electrons and scalar relativity (X2C).", "structures": "Shapes, conformers and spins were searched with the learned potential OrbMol-v2. The lowest few of each spin were then relaxed in PBE0-D3(BJ), which also gave the harmonic vibrations. That used x2c-TZVPPall on C and H, and the energies' basis on other atoms.", "energies": "Single points on those structures, each with a search for lower electronic states, in x2c-TZVPPall (quadruple zeta from K on) with added diffuse functions, and with no counterpoise correction. Open shells are unrestricted, and so is a singlet where that lowers it. Each species has the spin that is lowest in ωB97M-V, which is the main method. ωB97M(2) is a double hybrid.", "CCSD(T)": "On restricted Hartree–Fock orbitals, in x2c-TZVPPall, plus MP2's change on going to x2c-QZVPPall with added diffuse functions. Hf to Hg instead have cc-pwCVTZ-PP and cc-pwCVQZ-PP, with core potentials. The valence is correlated, with any shells just under it, and the rest is frozen. It isn't extrapolated to a complete basis.", "thermal_terms": "An ideal gas at 1 bar, of rigid rotors with PBE0-D3(BJ)'s unscaled harmonic vibrations. The entropy of modes under about 100 cm⁻¹ is damped by Grimme's formula. Only one conformer counts, so entropies and free energies of floppy molecules are rough. All the methods share these terms, and the spin–orbit shift.", "charges_and_bond_orders": "Intrinsic charges and spin populations come from the DFT code's own form of intrinsic atomic orbitals, and bond orders are Wiberg–Mayer indices in similar orbitals.", "spin_orbit_coupling": "Its shift is that of self-consistent two-component PBE0, in a triple-zeta basis with spin–orbit core potentials on heavy atoms. A light degenerate radical has its first-order lowering instead, and a free F, Cl or Br atom has its hydride's shift plus that lowering (an atom's from the DFT code's built-in PBE atom)."}, "check_against_measurements": "This reaction counts as unchecked, as the check had too few cases like it. On 20 measured enthalpies of splitting dimers (halides of Li, Na, K, Al, Ga, In, Sn and Fe, and Al2Me6), ωB97M-V is off by a mean of 5 kJ/mol (3.1%), and passes the marks that were set beforehand.", "check_of_the_search": "Of 139 random reactions that were searched again, with 2.5 times the effort and other random starts, 0 of 263 species and 2 of 32 saddles came out over 4 kJ/mol lower. The largest fall in a barrier was 41 kJ/mol (13%). The reaction enthalpies moved by a mean of 0.1 kJ/mol (0.04%). That leaves out 1 whose repeat hadn't ended.", "products_less_reactants": {"enthalpy_at_298_K_kJ_per_mol": {"ωB97M-V": 46.3, "PBE0-D3(BJ)": 40.4, "r²SCAN-D4": 44.4, "ωB97M(2)": 42.7, "CCSD(T)": 43.3}, "agreement": "The 5 values agree on its sign. They span 6 kJ/mol, or 13% of ωB97M-V's.", "its_parts_kJ_per_mol": {"ωB97M-V electronic energy": 51.0, "spin–orbit shift": -0.2, "PBE0-D3(BJ) zero-point energy": -2.2, "heating to 298 K": -2.3}, "PBE0-D3(BJ)_entropy_at_298_K_J_per_mol_K": 146, "ωB97M-V_Gibbs_energy_at_1_bar_kJ_per_mol": {"298 K": 3, "500 K": -30, "700 K": -63}, "D3(BJ)_dispersion's_part_of_PBE0's_value_kJ_per_mol": 9.0}, "ceilings_on_the_rate": {"method": "A rough ceiling, as no path was searched: the equilibrium constant, times the rate at which the two products would rejoin if every collision of hard spheres 5 Å across did so, and at most kT/h. A barrier to rejoining, a change of spin or the need to line up makes the real rate lower, perhaps by powers of ten. It's the forward rate alone, in the high-pressure limit, so a small molecule at a reactor's pressure can be far slower, and a surface far faster. The rates aren't checked against measurements, and an error of 10 kJ/mol changes one 8-fold at 300 °C. The methods share their entropies, whose error can be tenfold too, and isn't in the spread.", "200 °C": {"log10_of_the_rate_per_s": {"ωB97M-V": 12.2, "PBE0-D3(BJ)": 12.8, "r²SCAN-D4": 12.4, "ωB97M(2)": 12.6, "CCSD(T)": 12.5}, "spread_across_methods_in_powers_of_ten": 0.7, "in_ωB97M-V": {"set_by": "the products' parting", "ΔH_kJ_per_mol": 43, "log10_of_the_prefactor_of_exp(−ΔH/RT)_per_s": 16.9}}, "300 °C": "In every method it's at the cap that kT/h sets, 10^13.1 per s, so the energies don't limit it.", "400 °C": "In every method it's at the cap that kT/h sets, 10^13.1 per s, so the energies don't limit it."}, "species": [{"species": "[SbF3]2", "name": "antimony trifluoride dimer", "formula": "F6Sb2", "spin": "singlet", "starts_relaxed": {"by the learned potential": 48, "by DFT, until clearly higher": 5}, "in_PBE0-D3(BJ)": {"bonds_to_the_centre": [{"ligand": "F", "count": 4, "distances_Å": {"Sb–F": 1.885}, "bond_order": 0.66, "relaxed_force_constant_N_per_m": 393, "ligand's_intrinsic_charge_e": -0.58}, {"ligand": "F", "count": 2, "distances_Å": {"Sb–F": 1.932}, "bond_order": 0.56, "relaxed_force_constant_N_per_m": 276, "ligand's_intrinsic_charge_e": -0.58}], "angles_degrees": {"F–Sb–F": [91, 93]}, "distance_between_the_centres_Å": 3.808, "bond_order_between_the_centres": 0.02, "centre's_charge_e": {"intrinsic": 1.76, "Bader": 2.17}, "dipole_moment_D": 0.02, "highest_filled_level_eV": -9.62, "orbital_gap_eV": 7.65, "zero_point_energy_kJ_per_mol": 33.2, "entropy_at_298_K_J_per_mol_K": 460, "strongest_harmonic_infrared_bands_[cm⁻¹,km/mol]": [[217, 63], [256, 44], [568, 324], [635, 220], [661, 150]], "atoms_Å": "Sb 0.000 0.000 0.000; F 1.775 -0.089 0.630; F -0.728 -0.553 1.703; F 0.017 -1.795 -0.601; Sb -0.727 1.427 3.455; F -2.508 1.522 2.844; F -0.016 1.981 1.745; F -0.733 3.220 4.063"}}, {"species": "SbF3", "name": "antimony trifluoride", "formula": "F3Sb", "spin": "singlet", "starts_relaxed": {"by the learned potential": 16, "by DFT, until clearly higher": 3}, "in_PBE0-D3(BJ)": {"bonds_to_the_centre": [{"ligand": "F", "count": 3, "distances_Å": {"Sb–F": 1.886}, "bond_order": 0.66, "relaxed_force_constant_N_per_m": 405, "ligand's_intrinsic_charge_e": -0.58}], "angles_degrees": {"F–Sb–F": [95]}, "centre's_charge_e": {"intrinsic": 1.75, "Bader": 2.14}, "dipole_moment_D": 3.68, "highest_filled_level_eV": -9.79, "orbital_gap_eV": 8.09, "zero_point_energy_kJ_per_mol": 15.5, "entropy_at_298_K_J_per_mol_K": 303, "strongest_harmonic_infrared_bands_[cm⁻¹,km/mol]": [[198, 9], [245, 23], [641, 228], [667, 72]], "atoms_Å": "Sb 0.000 0.000 0.000; F 1.598 -0.877 -0.484; F 0.838 1.648 0.371; F 0.037 -0.594 1.789"}}], "notes_on_the_results": {"remarks": ["The lowest dimer found is a loose pair, with no bonded bridge."]}, "run_times": ["search over shapes, conformers and spins, with the learned potential OrbMol-v2, 2 runs (4 to 8 atoms): 19 to 88 s each on 4 vCPUs (AMD EPYC).", "PBE0-D3(BJ) relaxations and vibrations, in the DFT code (8 atoms): 653 s on 8 vCPUs (AMD EPYC).", "single points in four functionals, with PBE0's charges and bond orders, in the DFT code (8 atoms): 94 s on 8 vCPUs (AMD EPYC).", "PBE0-D3(BJ) relaxations and vibrations, in the DFT code (4 atoms): 125 s on 4 vCPUs (AMD EPYC).", "single points in four functionals, with PBE0's charges and bond orders, in the DFT code (4 atoms): 43 s on 4 vCPUs (AMD EPYC).", "PBE0 single points without and with spin–orbit coupling, in the DFT code, 2 runs (4 to 8 atoms): 8 to 21 s each on 4 vCPUs (AMD EPYC).", "CCSD(T) in a triple-zeta basis, and MP2 in a quadruple-zeta one, in the DFT code (8 atoms): 99 s on 16 vCPUs (AMD EPYC).", "CCSD(T) in a triple-zeta basis, and MP2 in a quadruple-zeta one, in the DFT code (4 atoms): 19 s on 8 vCPUs (AMD EPYC)."]}